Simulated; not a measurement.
{"formula": "CsNd2CuSe4", "space_group": "Cmcm", "property": "relaxed structure and formation energy", "method": {"name": "r²SCAN+rVV10", "program": "our DFT code", "known_error": "On compounds with a large volume per atom in our tests, it missed measured formation enthalpies by 0.06 eV per atom and volumes by 1.7% on average. Its competing phases and elements may have used any of our builds. Put on one zero, their energies agreed within 0.13 meV per atom in nine of ten, but about one magnetic run in fifty ended in another state."}, "notes": ["A learned potential took the relaxation's first steps, and DFT finished it. No distortion of lower symmetry was looked for, except any that an order of spins or orbitals brings, so the crystal may be unstable against one.", "The hull is built from a list of measured and predicted phases of these elements, in the same method. Most of those were relaxed by a learned potential and then loosely by DFT, which in a few left the potential's cell as it was.", "A label such as Se1 counts that element's sites, in the structure's order.", "The formation energy is relative to bcc Cs, double hcp Nd, fcc Cu and trigonal Se.", "Our list of phases has no other structure of this formula, so none was compared.", "Nd is calculated as trivalent, with its 4f electrons held in the core, so their moment and levels are left out. Its PAW file is pslibrary's, regenerated with an added f projector that was set by agreement with VASP.", "Holding 4f in the core leaves false steps in formation energy from one lanthanide to the next. The energy above the hull mostly cancels these steps. A frozen 4f shell overstates the lanthanides' contraction. In our r²SCAN tests against measured cells, insulators' volumes were typically 2% too large with Pr or Nd and 1 to 2% too small with Dy to Tm, against 0.5% too large with Y, La or Lu.", "r²SCAN+rVV10 puts Cu's and Ag's filled d levels too high, so such a compound's gap is typically 0.6 to 1.1 eV too narrow, and can close."], "values": {"formation_energy_eV_per_atom": -1.761, "energy_above_hull_meV_per_atom": 0, "band_gap_eV": 0.95, "gap_is_direct": false, "least_direct_gap_eV": 1.05, "density_g_per_cm3": 5.8, "volume_Å3_per_atom": 28.67, "magnetic_order_without_4f_moments": "none", "dimensions_of_bonding": 3, "is_polar": false, "nearest_neighbours_Å": {"Cu–Se": 2.46, "Nd–Se": 2.89, "Cs–Se": 3.45}, "neighbours": {"Cs": "8 Se (2 at 3.45, 4 at 3.54 and 2 at 3.98 Å) [1 more Se at 4.69 Å]", "Nd": "6 Se at 2.89 to 3.04 Å [NdSe₆ octahedron, angles 83 to 95°]", "Cu": "4 Se (2 at 2.46 and 2 at 2.48 Å) [CuSe₄ tetrahedron, angles 107 to 117°]", "Se1": "4 Nd at 3.04 Å and 2 Cs at 3.98 Å", "Se2": "2 Cu at 2.48 Å (117° apart), 2 Nd at 2.89 Å and 2 Cs at 3.45 Å", "Se3": "1 Cu at 2.46 Å, 3 Nd (2 at 2.92 and 1 at 2.97 Å) and 2 Cs at 3.54 Å"}, "shortest_distances_of_other_pairs_Å": {"Nd–Cu": 3.51}, "lowest_mixture_of_other_formulas": [{"formula": "CsNdSe2", "space_group": "P6_3/mmc", "share_of_atoms": 0.5, "formation_energy_eV_per_atom": -2.032, "structure_is_by_analogy": true}, {"formula": "NdCuSe2", "space_group": "P2_1/c", "share_of_atoms": 0.5, "formation_energy_eV_per_atom": -1.464, "structure_is_from": "the Materials Project"}], "energy_above_that_mixture_meV_per_atom": -13}, "structure": {"cell": {"a": 4.233, "b": 14.82, "c": 14.625}, "sites": [["Cs", "4c", 0, 0.1054, 0.25], ["Nd", "8f", 0, 0.3653, 0.061], ["Cu", "4c", 0, 0.8346, 0.25], ["Se", "4a", 0, 0, 0], ["Se", "4c", 0, 0.4218, 0.25], ["Se", "8f", 0, 0.2603, 0.6118]], "relaxed_in": "r²SCAN+rVV10", "before_relaxation": {"source": "a calculated one from the Materials Project", "space_group": "Cmcm", "cell": {"a": 4.27, "b": 14.976, "c": 14.771}, "sites": [["Cs", "4c", 0, 0.1061, 0.25], ["Nd", "8f", 0, 0.3655, 0.0616], ["Cu", "4c", 0, 0.8356, 0.25], ["Se", "4a", 0, 0, 0], ["Se", "4c", 0, 0.4228, 0.25], ["Se", "8f", 0, 0.2597, 0.611]]}}, "notes_on_the_results": {"notes": ["Through its 6 Se, Nd shares edges with 5 Nd and 2 Cu, and corners with 3 Nd (Nd–Se–Nd 146 to 180°) and 1 Cu. Through its 4 Se, Cu shares edges with 4 Nd, and corners with 2 Nd and 2 Cu (Cu–Se–Cu 117°). That count leaves out Cs.", "The relaxed crystal is itself among the listed phases, one from the Materials Project, and the Materials Project or the COD lists a sample in its space group.", "No moments survive from a start with parallel spins.", "The band gap is indirect, from Γ to the zone-boundary point k = (0, 1, 0). The least direct gap lies at a point near k = (0, 1, 0.22). Here k is in the reciprocal axes of the conventional cell."]}, "run_times": {"relaxation_and_ground_state": ["Our DFT code, r²SCAN+rVV10 single point, 2 runs (16 atoms): 31 s (80 k-points) and 34 s (24 k-points, spin-polarised) on 4 vCPUs (AMD EPYC).", "Our DFT code, r²SCAN+rVV10 single point (16 atoms, 96 k-points): 16 s on 16 vCPUs (AMD EPYC).", "Our DFT code, r²SCAN+rVV10 relaxation, 2 runs (16 atoms): 15 s (48 k-points, 2 steps) and 23 s (24 k-points, 5 steps) on 16 vCPUs.", "Our DFT code, r²SCAN+rVV10 single point with band energies, 2 runs (16 atoms, 80 k-points): 11 s (bands at 15 k-points) and 22 s (bands at 84 k-points) on 16 vCPUs (AMD EPYC).", "Together these used 28 vCPU-minutes."]}}